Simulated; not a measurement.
{"formula": "Rb3Np2O5F2", "space_group": "I4/mmm", "property": "magnetic ground state among collinear orders", "method": {"name": "r²SCAN", "program": "dft", "known_error": "On compounds of Ce, Yb and the actinides in our tests, it told rightly whether a magnet has a net moment or is an antiferromagnet in 29 of 41, and gave moments to 30 of 43 that have no magnetic order."}, "notes": ["The moments are spins alone, and a site's is that within a sphere whose radius is about 0.4 of its atom's shortest bond.", "A label such as O2 counts that element's sites, in the structure's order.", "A partly filled 5f shell has several states in r²SCAN, and a calculation can end in one that is up to 0.1 eV per atom above the lowest, with another gap and another ranking of the magnetic orders.", "The moments on neptunium are the spins alone, without the orbital moment, which opposes the spin and is usually as large or larger. The real moments on neptunium, and their order, may be quite different, or they may vanish.", "r²SCAN puts the filled 5f levels of neptunium too high and the empty ones too low, so the real gap may be much wider than r²SCAN's, as it was by 1.5 to 2 eV in our tests of three dioxides."], "caution": "Some of these results are doubtful; see the notes after them.", "structure": {"cell": {"a": 4.318, "c": 23.512}, "sites": [["Rb", "2a", 0, 0, 0], ["Rb", "4e", 0, 0, 0.188], ["Np", "4e", 0, 0, 0.4076], ["O", "2b", 0, 0, 0.5], ["O", "8g", 0, 0.5, 0.0976], ["F", "4e", 0, 0, 0.3073]], "relaxed_in": "r²SCAN", "starting_structure": "a calculated one from the Alexandria database"}, "values": {"magnetic_order": "ferromagnetic", "kind_of_order_is_decided_in_this_method": false, "net_moment_μB_per_formula_unit": 5.0, "magnetisation_T": 0.27, "site_moments_μB": {"Np": [2.47, 1.86], "O2": -0.07}, "list_of_orders_from_another_structure_or_filling": [{"order": "spins opposed in all of the Np–Np pairs at 4.30 Å, all at 4.33 Å and half at 8.02 Å", "energy_meV_per_magnetic_atom": -245}, {"order": "spins opposed in half of the Np–Np pairs at 4.30 Å, all at 4.33 Å and half at 8.02 Å", "energy_meV_per_magnetic_atom": -238}, {"order": "spins opposed in half of the Np–Np pairs at 4.30 Å, none at 4.33 Å and half at 8.02 Å", "energy_meV_per_magnetic_atom": -117}, {"order": "spins opposed in all of the Np–Np pairs at 4.30 Å, none at 4.33 Å and half at 8.02 Å", "energy_meV_per_magnetic_atom": -47}, {"order": "parallel spins", "energy_meV_per_magnetic_atom": 0}]}, "ground_state": {"method": "r²SCAN", "program": "dft", "energy_above_hull_meV_per_atom": 49}, "notes_on_the_results": {"notes": ["By their coarse meshes of k-points, the list's energies can be several meV off.", "The magnetic order is undecided, since an order that lay near or below parallel spins in rougher runs has no final run on this structure. The values are for the lowest that has one. The pairs that O bridges at over 140° are Np–O–Np at 4.32 Å (174°) and 4.35 Å (180°).", "This is the lowest state found from 13 collinear starts. The list's distances and energies, per Np, are from rougher runs with fewer k-points, on the structure to which parallel spins first relaxed. With the two compared states relaxed and with the full k-points, the best other state (spins opposed in none of the pairs at 4.30 Å, all at 4.33 Å and all at 8.02 Å) lies 53 meV per Np higher. The list leaves out further states, from −0.1 up. In the list, the states at −238, −117 and 0 are metals.", "Parallel spins gain 369 meV per Np on leaving the crystal's symmetry, under which the electrons share a degenerate level's orbitals equally. That comes from filling some of those orbitals rather than others, together with the distortion, and mostly from the filling if the atoms hardly move.", "Spin–orbit coupling, which the search of orders leaves out, splits an f shell's levels by itself, so the real crystal may gain nothing by distorting.", "A distortion to a lower symmetry strains the crystal by up to 0.2% and shifts atoms by up to 0.07 Å, which is averaged out in the structure that is given. Before that averaging, half of Np has 5 O (4 at 2.10 and 1 at 2.20 Å) and half has 5 O (1 at 2.14 and 4 at 2.23 Å).", "Another order, which lay 117 meV per Np below parallel spins in the rougher runs, has no final run on this state's structure. So their lead may be smaller.", "The list is from before parallel spins gained 369 meV per Np, so its differences hold much of that gain, and aren't couplings of the spins.", "Its bands and formation energy have no values with spin–orbit coupling, since the further runs for that didn't find the crystal's gap again, even without the coupling.", "The sizes of their spin moments in μB with the coupling, and in brackets without it, are: Np 1.71 to 2.33 (1.88 to 2.44), net 4.71 (5.00) per formula unit."]}}